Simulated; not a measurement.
{"fragment": "CH3CH(CH3)OH", "formula": "C3H8O", "face": "C49-TiSi₂(021)", "about": "Part of a network of reactions for the thermal atomic layer deposition of TiSi2 on itself. The slab was cut from the crystal at rev-vdW-DF2's lattice (a = 3.537, b = 13.585, c = 3.572 Å), and is 8.6 Å thick, with its lowest 56% of atoms held and Si outermost. In rev-vdW-DF2 it had the lowest surface energy, by only 0.1%, of 34 endings of 9 low-index faces that aren't polar, each in its smallest cell, at chemical potentials midway between those of the film's equilibria with its two neighbouring solids. In rev-vdW-DF2's tests of this slab with Cl, CO and an adatom, a finer k-mesh than the energies' moved an energy of adsorption by up to 0.010 eV (0.7%), a wider cell (where the site was the same) by 0.01 eV (0.8%), and more held layers by 0.04 eV (3.3%), where the percentages are of those energies' mean size. By rev-vdW-DF2's static energies this ending would take up more Si even at the film's Si-poor limit, so a lone fragment here binds to a face that would probably be partly covered. The solid TiSi2 of a cycle's reactions is the usual form, against which this one's static energy is -0.015 eV an atom in rev-vdW-DF2. The film is taken to be this form of the crystal, though it may grow in another, or be amorphous.", "method": "Plane-wave PAW DFT. rev-vdW-DF2 made the structures and vibrations, from starts that learned potentials proposed, and r²SCAN+rVV10, optB88-vdW and RPBE are single points on those structures. optB88-vdW is close kin to rev-vdW-DF2, so their agreement shows little, and RPBE has no dispersion, so it binds large fragments too weakly. A star marks what is adsorbed. Each fragment is alone in its cell on a clean face, where a film that grows is crowded and rough. Energies are electronic, with no zero-point energy unless they say so. The slab is Ti30Si60, with its lowest 50 atoms held, in a cell of 1.36 nm² by 27.5 Å, with a dipole correction. Its k-mesh is 2×2 shifted for structures and 3×3 for energies, which are extrapolated from a Gaussian smearing of 0.2 eV. Each energy had a search for lower electronic states. rev-vdW-DF2's also tested for a magnet, and the other methods have spin only where it found one. Free molecules and solids were relaxed in rev-vdW-DF2 too, in cells and meshes of their own, and each method has one cutoff for them and the slab. Atoms count as bonded within 1.22 times the sum of their covalent radii plus 0.1 Å, and hollows of different stacking aren't told apart. Wavenumbers are with the slab held still, so by the reduced mass the stretch of a bond to one of its atoms is too low, by up to about half where that atom is much the lighter.", "search": "The learned potential PET-MAD relaxed 112 starts, which were made by docking it at random sites. It then tried 64 changes to the lowest. Another learned potential relaxed 144 more starts. DFT relaxed 5 of the proposed structures.", "known_errors": ["Against 9 binding energies of H, O and small molecules on Ru, Rh and Ir, derived from measurements, the mean absolute error was 0.33 eV (29% of the mean size) in rev-vdW-DF2, 0.49 (43%) in r²SCAN+rVV10, 0.33 (29%) in optB88-vdW and 0.29 (25%) in RPBE. In rev-vdW-DF2, all of them were too strong. RPBE's error is mostly that of NH₃ and two alkanes, which it binds too weakly or not at all. In rev-vdW-DF2, 7 differences between them of over 0.2 eV (0.61 on average) were 25% off, and 100% had the right sign. So rev-vdW-DF2 missed our pass mark (0.2 eV and 25%, with differences under 50% off and 85% right in sign). Trends between faces are barely tested. No measured case had a halogen, a precursor or a large ligand, or was on Mo or a compound.", "A random 75 early fragments were searched again, about three times as hard and from another seed. In rev-vdW-DF2 that found a state over 0.1 eV lower (3% of a mean formation energy) in 6 of them, by at most 0.8 eV. The larger ones among them had had about 50 to 65 starts on PET-MAD, where later ones have 112."], "adsorption_energy_eV": {"reaction": "CH3CH(CH3)OH(g) → CH3CH(CH3)OH*", "rev-vdW-DF2": -0.65, "r²SCAN+rVV10": -0.72, "optB88-vdW": -0.7, "RPBE": -0.04, "range": "0.68 eV, 129% of their mean size (0.07 eV without RPBE)", "signs": "agree"}, "formation_energy_eV": {"reaction": "3 CH4(g) + H2O(g) → CH3CH(CH3)OH* + 3 H2(g)", "rev-vdW-DF2": 1.48, "r²SCAN+rVV10": 1.66, "optB88-vdW": 1.42, "RPBE": 2.55, "range": "1.13 eV, 64% of their mean size (0.24 eV without RPBE)", "signs": "agree"}, "desorption": {"about": "Whole, by detailed balance with an ideal gas, assuming that every collision sticks with no barrier, on 15 sites a nm². It may react sooner. The adsorbate's atoms vibrate harmonically on a rigid slab, with imaginary modes and those under 50 cm⁻¹ raised to that, which understates the entropy of what is loosely bound.", "°C": [200, 300, 400], "rev-vdW-DF2_zero_point_change_on_adsorbing_eV": 0.03, "free_energy_of_adsorption_at_10_Pa_eV": {"rev-vdW-DF2": [0.58, 0.83, 1.07], "r²SCAN+rVV10": [0.52, 0.76, 1.01], "optB88-vdW": [0.54, 0.79, 1.03]}, "log10_rate_constant_per_s": {"rev-vdW-DF2": [10.2, 11.2, 11.9], "r²SCAN+rVV10": [9.5, 10.7, 11.5], "optB88-vdW": [9.8, 10.9, 11.6], "range": [0.7, 0.5, 0.4]}, "unbound_at_this_structure_or_too_weakly_bound_for_a_rate_in": ["RPBE"]}, "in_rev-vdW-DF2": {"bonded": "O to 1 Si", "bonds_to_the_slab_Å": {"O11–Si(s)": [2.04]}, "own_bonds_Å": {"C1–C5": 1.51, "C5–C7": 1.51, "C5–O11": 1.49}, "bader_charge_e": -0.06, "bader_charges_e": {"C1": 0.03, "C5": 0.39, "C7": 0.02, "O11": -1.15}, "work_function_eV": {"clean": 4.95, "with_it": 4.15}, "largest_move_of_a_slab_atom_Å": 0.05, "wavenumbers_cm-1": "23 42 49 101 109 157 223 262 361 421 475 636 752 885 913 927 1078 1086 1157 1234 1313 1346 1364 1376 1430 1431 1445 1454 2905 2942 2945 3012 3014 3022 3028 3274", "poses_and_their_eV_above_it_on_the_structures_mesh": [["O to 1 Si", 0.0], ["O to 1 Si and 1 Ti", 0.02], ["O to 1 Si", 0.15]], "structure_Å": "C1 0.00 0.00 3.34; H2 -0.84 0.49 3.87; H3 0.50 -0.69 4.04; H4 -0.40 -0.59 2.51; C5 0.99 1.03 2.86; H6 1.81 0.54 2.29; C7 1.57 1.91 3.95; H8 2.14 1.30 4.66; H9 2.26 2.66 3.53; H10 0.77 2.43 4.49; O11 0.27 1.90 1.90; H12 0.84 2.68 1.66; Si(s) -0.24 1.24 0.04"}, "run_times": ["a search for a fragment's poses with the learned potential PET-MAD (102 atoms): 545 s on 16 vCPUs (Intel Xeon).", "relaxations with a learned potential, and not DFT (102 atoms): 33 s on one shared H100.", "rev-vdW-DF2 relaxation of a slab, 6 runs (90 to 102 atoms): 52 to 739 s each on 16 vCPUs (AMD EPYC, Intel Xeon).", "rev-vdW-DF2 single point on a slab, with a search for lower electronic states, 3 runs (90 to 102 atoms): 22 to 345 s each on 16 vCPUs (AMD EPYC).", "r²SCAN+rVV10 single point on a slab, with a search for lower electronic states, 2 runs (90 to 102 atoms): 124 to 194 s each on 16 vCPUs (AMD EPYC).", "optB88-vdW single point on a slab, with a search for lower electronic states, 2 runs (90 to 102 atoms): 54 to 68 s each on 16 vCPUs (AMD EPYC, Intel Xeon).", "RPBE single point on a slab, with a search for lower electronic states, 2 runs (90 to 102 atoms): 38 to 40 s each on 16 vCPUs (AMD EPYC).", "rev-vdW-DF2 force constants of an adsorbate by finite differences in the DFT code, 2 runs (102 atoms): 566 to 671 s each on 16 vCPUs (AMD EPYC)."]}